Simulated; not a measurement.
{"formula": "NbAuBi", "space_group": "I4/mmm", "property": "plasma frequency and Fermi velocity", "method": {"name": "r²SCAN", "program": "The DFT code and BoltzTraP2 26.3.1", "known_error": "In our tests on 28 metals, its plasma frequencies missed the measured ones by 13% in the median and were mostly too high, most of all in the magnets Fe and FeSn, at 1.7 and 2.6 times the measured."}, "notes": ["BoltzTraP2 interpolated the bands from 387 irreducible k-points. The sums over the Fermi surface are at 300 K, without spin–orbit coupling. The plasma frequency is Drude's, unscreened. All electrons are taken to have one mean free path λ, which isn't calculated. Correlations that make electrons heavier are left out."], "values": {"plasma_frequency_eV": 4.71, "rms_fermi_velocity_1e5_m_per_s": 6.15, "resistivity_times_mean_free_path_1e-16_ohm_m2": 15.1, "lowest_plasma_frequency_eV": 2.42, "highest_plasma_frequency_eV": 5.52, "resistivity_times_mean_free_path_along_best_axis_1e-16_ohm_m2": 11.4, "resistivity_times_mean_free_path_along_worst_axis_1e-16_ohm_m2": 43.4}, "structure": {"cell": {"a": 4.231, "c": 14.711}, "sites": [["Nb", "4c", 0, 0.5, 0], ["Au", "4e", 0, 0, 0.1321], ["Bi", "4e", 0, 0, 0.3426]], "relaxed_in": "r²SCAN", "starting_structure": "a calculated one from the Alexandria database"}, "ground_state": {"method": "r²SCAN", "program": "dft", "energy_above_hull_meV_per_atom": 42, "magnetic_order": "none"}, "notes_on_the_results": {"notes": ["The plasma frequency is 5.52 eV in the ab plane and 2.42 along c, with a root mean square of 4.71. On their own k-mesh, these sums have 0.49 states per eV and atom at the Fermi level.", "The resistivity times λ is 11.4 × 10⁻¹⁶ Ω m² in the ab plane and 43.4 along c, with a harmonic mean of 15.1."]}, "run_times": {"this_property": ["r²SCAN single point with band energies, 2 runs (6 atoms, 400 k-points): 11 s (bands at 65 k-points) and 16 s (bands at 161 k-points) on 4 vCPUs (AMD EPYC).", "r²SCAN single point with band energies, 3 runs (6 atoms, 400 k-points): from 8 s (bands at 387 k-points) to 11 s (bands at 320 k-points) on 16 vCPUs (AMD EPYC), summing to 30 s.", "BoltzTraP2, band interpolation and Boltzmann transport, 3 runs (6 atoms): from 8 s (7 bands, 65 irreducible k-points) to 9 s (7 bands, 387 irreducible k-points) on 4 vCPUs (AMD EPYC), summing to 26 s.", "Together these used 12 vCPU-minutes."]}}